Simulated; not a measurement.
{"formula": "InBS2", "space_group": "R-3m", "property": "band gap under pressure", "method": {"name": "r²SCAN, from cells of slightly less and more volume with the shape and atoms relaxed, at 0 K", "program": "dft", "known_error": "In our tests of r²SCAN on nine mostly stiff crystals without moments, the gap's dE/d ln V was on average 1.0 eV from the measured one and its dE/dP 7 meV per GPa, though a soft crystal's error per GPa can be many times that."}, "notes": ["The remaining notes are on the crystal's structure and ground state.", "The gap in r²SCAN is typically 20 to 30% too narrow, by our tests."], "structure": {"cell": {"a": 9.951, "c": 17.533}, "sites": [["In", "18h", 0.1374, 0.8626, 0.0829], ["B", "18h", 0.1022, 0.8978, 0.2948], ["S", "18h", 0.1068, 0.8932, 0.7392], ["S", "18h", 0.1246, 0.8754, 0.4064]], "relaxed_in": "r²SCAN", "starting_structure": "a calculated one from the Alexandria database"}, "values": {"gap_slope_with_pressure_meV_per_GPa": -107, "gap_slope_with_log_volume_eV": 2.06, "least_direct_gap_slope_with_log_volume_eV": 1.89, "hydrostatic_bulk_modulus_GPa": 19.2}, "ground_state": {"method": "r²SCAN", "program": "dft", "energy_above_hull_meV_per_atom": 160, "band_gap_eV": 1.89, "magnetic_order": "none"}, "notes_on_the_results": {"notes": ["With 2% less and more volume (steps of 0.02 in ln V), and the shape and atoms relaxed, the pressure changes by +0.42 and −0.35 GPa, which is a bulk modulus of 19.2 GPa. Each 1% of volume changes a by 0.25% and c by 0.49%.", "The r²SCAN gap changes by −43 meV when squeezed and by +39 meV when stretched, so dE/d ln V is 2.06 eV and dE/dP is −107.2 meV per GPa.", "The least direct gap changes by −40 meV when squeezed and by +36 meV when stretched, so its dE/d ln V is 1.89 eV and its dE/dP is −98.7 meV per GPa."]}, "run_times": {"this_property": ["r²SCAN relaxation in a fixed cell, 5 runs (24 atoms, 80 k-points): from 11 s (2 steps) to 39 s (6 steps) on 16 vCPUs (Intel Xeon), summing to 1.9 min.", "r²SCAN single point with band energies, 3 runs (24 atoms, 3×3×3 k-mesh, bands at 29 k-points): 10 to 14 s each on 16 vCPUs (Intel Xeon), summing to 37 s.", "Together these used 40 vCPU-minutes."]}}